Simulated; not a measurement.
{"formula": "C22H30FeO4", "space_group": "P-1", "property": "band gap", "method": {"name": "HSE06, without phonons or spin–orbit coupling, but for the values that name the coupling", "program": "dft", "known_error": "In our tests on crystals of molecules or rare-gas atoms, HSE06's gap was 2 to 4.6 eV narrower than our G₀W₀'s and 3.8 narrower than one measured band gap, though 0.3 above one edge of absorption."}, "notes": ["If this gap lies between the filled and the empty d levels of Fe, HSE06 may overstate it, since in pyrite it sets such levels over 1 eV farther apart than GW does (Zhang and Jiang, 2021, Front. Chem. 9, 747972).", "Coordinates of k are in the reciprocal axes of the conventional cell."], "structure": {"cell": {"a": 6.118, "b": 8.03, "c": 10.168, "alpha": 84.14, "beta": 76.04, "gamma": 82.69}, "sites": [["Fe", "1a", 0, 0, 0], ["H", "2i", 0.0627, 0.7859, 0.2262], ["H", "2i", 0.0568, 0.6093, 0.694], ["H", "2i", 0.0564, 0.1177, 0.4075], ["H", "2i", 0.1034, 0.4277, 0.8024], ["H", "2i", 0.1514, 0.1941, 0.541], ["H", "2i", 0.1915, 0.2861, 0.0359], ["H", "2i", 0.24, 0.4333, 0.6275], ["H", "2i", 0.235, 0.586, 0.9633], ["H", "2i", 0.3096, 0.0196, 0.4544], ["H", "2i", 0.3003, 0.5265, 0.1969], ["H", "2i", 0.3398, 0.0279, 0.7599], ["H", "2i", 0.3919, 0.9788, 0.1016], ["H", "2i", 0.3736, 0.6374, 0.3202], ["H", "2i", 0.4546, 0.7162, 0.9015], ["H", "2i", 0.4808, 0.339, 0.8523], ["C", "2i", 0.0376, 0.9162, 0.1898], ["C", "2i", 0.1067, 0.1801, 0.0889], ["C", "2i", 0.1333, 0.8206, 0.8665], ["C", "2i", 0.1752, 0.9849, 0.8034], ["C", "2i", 0.183, 0.5085, 0.7154], ["C", "2i", 0.2121, 0.0182, 0.1233], ["C", "2i", 0.2036, 0.1378, 0.4438], ["C", "2i", 0.3057, 0.6742, 0.8788], ["C", "2i", 0.3833, 0.5754, 0.7491], ["C", "2i", 0.4401, 0.5712, 0.2277], ["C", "2i", 0.4929, 0.6942, 0.6324], ["O", "2i", 0.3242, 0.2522, 0.3419], ["O", "2i", 0.4271, 0.7371, 0.5295]], "relaxed_in": "r²SCAN+rVV10", "starting_structure": "a measured one from the Crystallography Open Database"}, "values": {"band_gap_eV": 5.12, "gap_type": "direct", "valence_top_at": "Γ", "conduction_bottom_at": "Γ", "least_direct_gap_eV": 5.12, "band_gap_with_spin_orbit_eV": 5.09}, "ground_state": {"method": "r²SCAN+rVV10", "program": "dft", "energy_above_hull_meV_per_atom": 149, "band_gap_eV": 3.25, "magnetic_order": "none"}, "notes_on_the_results": {"notes": ["The valence bands are as high at the zone-boundary point k = (0, 0, 0.5), to within 0.01 eV.", "The gap with spin–orbit coupling is HSE06's, less the 0.03 eV that the coupling takes from the gap in r²SCAN on this structure.", "The remaining notes are on the crystal's structure and ground state.", "Its volume ends 8% smaller than in the measured structure from which it began. The calculation leaves out thermal and zero-point expansion."]}, "run_times": {"this_property": ["HSE06 single point with band energies (57 atoms, 12 k-points, bands at 8 k-points): 19 s on 16 vCPUs (AMD EPYC).", "r²SCAN single point, 2 runs (57 atoms): 10 s (24 k-points) and 24 s (90 k-points) on 16 vCPUs (Intel Xeon).", "r²SCAN single point with band energies, 2 runs (57 atoms, 24 k-points): 11 s (bands at 17 k-points) and 24 s (bands at 80 k-points) on 16 vCPUs (Intel Xeon).", "r²SCAN+SOC single point with band energies (57 atoms, 24 k-points, with a search for the band edges over many further k-points): 53 s on 16 vCPUs (Intel Xeon).", "Together these used 38 vCPU-minutes.", "Of these, the runs added for a study of the band edges with spin–orbit coupling (methods run: r²SCAN, r²SCAN+SOC) used 33 vCPU-minutes.", "A calculation may also rest on runs that weren't added for it."]}}